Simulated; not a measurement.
{"formula": "Ca6ZrS8", "space_group": "Fm-3m", "property": "Seebeck coefficient against doping and temperature", "of": {"carriers": "holes"}, "method": {"name": "Boltzmann equation at a constant relaxation time, on r²SCAN's bands with spin–orbit coupling", "program": "The DFT code and BoltzTraP2 26.3.1", "known_error": "In our only tests with gaps over 1 eV in r²SCAN, on three oxides and TiCoSb, whose gaps reach 2.2 eV, it fell short of all 14 measured coefficients, typically by a third."}, "notes": ["BoltzTraP2 interpolated the bands from 34 k-points that symmetry leaves distinct, and misses further points near the edges by about 1 meV.", "Each mass is that of one parabolic band with as many holes and the same conductivity or Seebeck coefficient.", "While one sign of carrier conducts, the coefficient depends on how the relaxation time changes with energy, and not on its length. The second set of values has scattering in proportion to the density of states, which in doped crystals missed measurements by more, nearly always falling short, and sometimes had the wrong sign.", "Doping only moves the Fermi level in the static crystal's bands, which is crude at 10²¹ per cm³. Phonon drag and polarons are left out, and whether the crystal can be so doped or so heated isn't calculated.", "The remaining notes are on the crystal's structure and ground state.", "The gap in r²SCAN is typically 20 to 30% too narrow, by our tests."], "caution": "Some of these results are doubtful; see the notes after them.", "structure": {"cell": {"a": 11.311}, "sites": [["Ca", "24d", 0, 0.25, 0.25], ["Zr", "4a", 0, 0, 0], ["S", "8c", 0.25, 0.25, 0.25], ["S", "24e", 0.2299, 0, 0]], "relaxed_in": "r²SCAN", "starting_structure": "a calculated one, made by putting other elements into a structure from the Materials Project or the Crystallography Open Database and relaxing it with the learned potential PET-OMat"}, "values": {"net_doping_per_cm3": [1e+18, 1e+19, 1e+20, 1e+21], "seebeck_coefficient_microvolt_per_K": {"300 K": [574, 378, 195, 79], "600 K": [690, 492, 300, 134], "900 K": [748, 549, 353, 168]}, "seebeck_coefficient_with_scattering_by_density_of_states_microvolt_per_K": {"300 K": [505, 309, 129, 34], "600 K": [608, 411, 220, 71], "900 K": [672, 474, 279, 108]}, "conductivity_over_relaxation_time_1e18_per_ohm_m_s": {"300 K": [0.02, 0.2, 1.9, 16], "600 K": [0.017, 0.17, 1.7, 15], "900 K": [0.015, 0.15, 1.5, 13]}, "fermi_level_below_the_valence_band_top_eV": {"300 K": [-0.11, -0.05, 0.02, 0.15], "600 K": [-0.28, -0.16, -0.03, 0.13], "900 K": [-0.48, -0.3, -0.12, 0.09]}, "conductivity_mass_in_electron_masses": {"300 K": [1.4, 1.4, 1.5, 1.7], "600 K": [1.6, 1.6, 1.7, 1.9], "900 K": [1.9, 1.9, 1.9, 2.1]}, "seebeck_mass_in_electron_masses": {"300 K": [1.9, 1.9, 2.0, 2.7], "600 K": [2.3, 2.3, 2.4, 2.6], "900 K": [2.4, 2.4, 2.4, 2.4]}, "highest_power_factor_over_relaxation_time_1e10_W_per_m_K2_s": {"300 K": 10, "600 K": 27, "900 K": 38}, "doping_at_that_power_factor_per_cm3": {"300 K": 9e+20, "600 K": 9e+20, "900 K": 1e+21}, "seebeck_coefficient_at_that_power_factor_microvolt_per_K": {"300 K": 83, "600 K": 139, "900 K": 168}, "with_a_coefficient_of_at_least_100_microvolt_per_K": {"highest_power_factor_over_relaxation_time_1e10_W_per_m_K2_s": {"300 K": 9.8}, "doping_at_that_power_factor_per_cm3": {"300 K": 6e+20}, "seebeck_coefficient_at_that_power_factor_microvolt_per_K": {"300 K": 101}}, "gap_of_these_bands_eV": 2.43}, "ground_state": {"method": "r²SCAN", "program": "dft", "energy_above_hull_meV_per_atom": 0, "magnetic_order": "none"}, "notes_on_the_results": {"notes": ["The bands have a gap of 2.43 eV, against a gap of 2.47 eV without spin–orbit coupling.", "Within 0.3 eV of their top, the valence bands have maxima at Γ (one valley, shared by 2 bands) and at Γ (one valley, 0.10 eV lower).", "The highest power factor is sought among the dopings of 10¹⁷ to 10²¹ per cm³ that give the coefficient the carriers' own sign, and leave the Fermi level within 0.5 eV of the gap. At 900 K it is still rising at one of those limits. At 300 K its coefficient is under 100 μV/K in size, so the carriers' own conduction of heat would leave a poor thermoelectric."]}, "run_times": {"this_property": ["r²SCAN+SOC single point with band energies, 3 runs (15 atoms, 3×3×3 k-mesh): from 9 s (bands at 10 k-points) to 25 s (bands at 42 k-points) on 16 vCPUs (AMD EPYC), summing to 44 s.", "BoltzTraP2, band interpolation and Boltzmann transport (15 atoms, 16 bands, 34 irreducible k-points): 6 s on 4 vCPUs (AMD EPYC).", "BoltzTraP2, band interpolation and search for valleys (15 atoms, 16 bands, 34 irreducible k-points): 3 s on 4 vCPUs (AMD EPYC).", "Together these used 12 vCPU-minutes."]}}